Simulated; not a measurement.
{"subject": "A step of wet etching: the Si–Si bond of SiH(SiH₃)(OH)–SiH₃, attacked in water by H₃O⁺ (hydrolysis), with 3 further water molecules", "context": "The cluster is a free molecule that stands for one site of silicon, with no lattice to hold it. The etchant is met in acid baths. Clusters and etchants are crossed systematically, so this needn't be a workable etch, and one step's rate isn't a film's etch rate.", "cluster_smiles": "O[SiH:1]([SiH3])[SiH3:2]", "etchant_smiles": "[OH3+:3]", "numbered_atoms": "1 is the centre, 2 leaves it, and 3 or an atom like it attacks. Protons on N, O, S and halogens are free to move, so the names are of the starting forms.", "total_charge": 1, "method": {"search": "A learned potential (OrbMol-v2), with a correction for the solvent that we fitted to DFT, searched at random for the complexes, intermediates and saddles, with protons passing directly or by way of the other molecules. It kept only paths on which the named etchant breaks the named bond, though a water may bind the centre too, and which leave the cluster's other bonds whole. So an attack by another of the molecules, on another bond or on a capping group may be faster. Most of that search ran on a quicker network that we taught to copy the potential, which then refined the lowest. All structures are closed shells, so no path by way of radicals, or of the solid's own electrons and holes, was searched.", "structures_and_vibrations": "B3LYP-D4 in PySCF, in a C-PCM continuum of water with SMD's radii (but at least 2 Å for metals), then converged the lowest candidates, followed each saddle downhill to both its ends by relaxations in short steps, and gave the vibrations, by differences of its forces. Its basis is def2-SVP on H to F, and def2-TZVP on heavier atoms without the main groups' f functions, with diffuse functions on N, chalcogens and halogens. Every structure, vibration and energy here is from DFT or beyond. ", "energies": "Final energies are single points by PySCF, in the def2-TZVPD basis with density fitting, in SMD's continuum of water at 25 °C, with SMD18's radii for Br and I and at least 2 Å for each metal. Elements past Kr have def2's scalar-relativistic core potentials, and there is no other relativity, no spin–orbit coupling and no counterpoise correction. The second continuum is C-PCM, with 1.2 times the van der Waals radii (1.32 Å for H, and at least 2.4 Å for metals) and no surface tensions. The values in a vacuum are on the same structures. There most ions with two or more negative charges don't bind their last electrons, which only the basis holds in. CCSD(T) is a composite estimate of its basis limit in a vacuum, with ωB97M-V's solvation energy added: Hartree–Fock in quadruple zeta, MP2's correlation extrapolated from triple and quadruple zeta (both by PySCF), and Psi4's DLPNO-CCSD(T) less its local MP2 in triple zeta, with its normal cut-offs, but for a tight one on pairs and looser ones on triples. The bases are jun-cc-pV(n+d)Z for H, B to F and Al to Cl, cc-pwCVnZ for the d block, and aug-cc-pwCVnZ less its highest diffuse shell for the heavier p block, with core potentials from Cu on. The d block's outer cores and the heavier p block's d shells are correlated, and other cores are frozen. On 14 small reactions of ours, the local approximation was 0.014 eV (0.6% of their mean size) from canonical CCSD(T) on average, and at most 0.04 eV (3%), and bound every complex a little too weakly.", "charges_and_bond_orders": "Charges, Wiberg's bond orders (both in intrinsic atomic orbitals) and frontier levels are ωB97M-V's in SMD. Atoms are numbered by their lines in that point's own structure, and angles are in degrees.", "free_energies": "A free energy adds to each method's energy the zero-point and thermal terms of a rigid rotor and harmonic oscillator, with Grimme's free-rotor entropy for soft modes, at 1 mol/L. Each state is the lowest arrangement that was found for it, with no symmetry number or entropy of conformers, so values are for one bond. Changes of conformer and of hydrogen bonds, the moves of protons away from an intermediate's centre or within the reactants' and products' complexes, and a metal's uptake of water are all taken to be fast.", "barriers_and_rates": "The barrier is the largest rise in free energy along the path, from the separate reactants, their complex, or any intermediate that is reached before that rise's top. B3LYP-D4, with estimated thermal terms, judges which minima off the path are so reached. But where such a minimum seemed deep enough to raise the barrier, and its way in lay within about 30 kJ/mol of that top, ωB97M-V at 25 °C settles it for all methods. Every method's barrier is along the path that is lowest by ωB97M-V, which needn't be its own lowest. Rates are Eyring's, with no tunnelling or recrossing. The continuum is that of pure water at 25 °C at every temperature, which is a rough stand-in for a hot or concentrated bath, and its own entropy is counted in the energy. Bringing molecules together costs a gas's entropy here, so a barrier from the separate reactants probably grows too fast with temperature, by roughly 15 kJ/mol in 100 K, and these rates give no reliable activation energy."}, "known_errors": "These calculations missed their check against measurements, in every method. On 31 measured rates of molecules in water, ωB97M-V's barriers are 13 kJ/mol (17%) off on average, which is over a hundredfold in rate. It orders 49 of 53 clearly different pairs of molecules' rates rightly, but its differences are about as far off as the measured ones are large. Against 19 etch rates of Si, Ge and their compounds, each taken as one site's barrier, it's 27 kJ/mol (30%) off, and orders only 16 of 21 clear pairs rightly, so it doesn't predict selectivities. Its 22 activation energies are 30 kJ/mol (51%) too low on average. No molecule tested an oxidation, fluoride's attack on Si, or any bond of Si or Ge but Si–O, and nothing tested HfO₂, ZrO₂, a low-k film or any III–V compound but AlN. For Si–Si and Si–H bonds, ωB97M-V's barriers are 4 kJ/mol (5%) off on average against five etch rates of silicon, in baths with no oxidant. H₃O⁺ has to stay beside the bond, and one of its own few waters attacks, so its barrier is probably higher than in a bath. Water's own path also runs in such a bath, so a barrier above water's doesn't mean that this etchant slows the step. In our own tests, three new searches in place of the one, with an earlier and less thorough way of following them up, moved 102 barriers by 4 kJ/mol (6%) on average, 13 of them by over 10, and by at most 26. Converging and vibrating the structures again in a triple-zeta basis on every atom moved 21 smaller cases' barriers by 1.2 kJ/mol (1.4%) on average, and by at most 4. The forces leave out the grid's response. Adding it, on a finer grid, moved 34 structures' free energies by 0.3 kJ/mol on average (0.4% of a typical barrier), and by at most 3.", "separate_reactants": {"about": "The zero of every level is the cluster alone at 1 mol/L, and the etchant together with its waters at 1 mol/L, each in the continuum.", "cluster": {"centre": "Si2", "centre's_charge": 0.7, "centre's_neighbours": [{"atoms": "Si2–Si4", "group": "SiH₃, which leaves", "length_ang": 2.355, "bond_order": 0.96, "charge": 0.35}, {"atoms": "Si2–O1", "group": "OH", "length_ang": 1.676, "bond_order": 0.74, "charge": -0.91, "hydrogen_bonds_accepted": 0, "angle_from_the_leaving_atom": 112}, {"atoms": "Si2–Si3", "group": "SiH₃", "length_ang": 2.355, "bond_order": 0.96, "charge": 0.35, "angle_from_the_leaving_atom": 110}, {"atoms": "Si2–H6", "group": "H", "length_ang": 1.486, "bond_order": 0.93, "charge": -0.14, "angle_from_the_leaving_atom": 109}], "highest_filled_eV": -9.28, "lowest_empty_eV": 0.769}, "etchant_with_its_waters": {"molecules": "H₃O⁺ + 3 H₂O", "highest_filled_eV": -12.24, "imaginary_modes_counted_as_real_per_cm": ["30i"]}}, "mechanism": "associative: the centre takes a new group, and the bond breaks afterwards", "lowest_path_found": [{"point": "the reactants' complex", "molecules": "Si₃H₈O + H₃O⁺ + 3 H₂O", "free_energy_at_25_C_kJ_per_mol": {"ωB97M-V": 28.3, "PBE0-D3(BJ)": 22.1, "r²SCAN-D4": 25.1, "LC-ωPBE-D3(BJ)": 27.9, "CCSD(T)": 29.0, "ωB97M-V in C-PCM": 31.4}, "energy_without_thermal_terms_by_ωB97M-V_kJ_per_mol": -33.0, "centre": "Si2", "centre's_charge": 0.67, "centre's_neighbours": [{"atoms": "Si2–Si4", "group": "SiH₃, which leaves", "length_ang": 2.354, "bond_order": 0.96, "charge": 0.36}, {"atoms": "Si2–O1", "group": "OH", "length_ang": 1.684, "bond_order": 0.72, "charge": -0.87, "hydrogen_bonds_accepted": 1, "angle_from_the_leaving_atom": 110}, {"atoms": "Si2–Si3", "group": "SiH₃", "length_ang": 2.348, "bond_order": 0.98, "charge": 0.38, "angle_from_the_leaving_atom": 112}, {"atoms": "Si2–H10", "group": "H", "length_ang": 1.49, "bond_order": 0.92, "charge": -0.14, "angle_from_the_leaving_atom": 109}], "imaginary_modes_counted_as_real_per_cm": ["17i"]}, {"point": "saddle 1", "what": "Between the two ends of its descents, Si2–O7 forms and H25 moves from O8 to O1.", "unstable_mode_per_cm": "521i", "that_mode_mostly_changes": ["O8–H25", "O1–H25"], "free_energy_at_25_C_kJ_per_mol": {"ωB97M-V": 58.1, "PBE0-D3(BJ)": 60.1, "r²SCAN-D4": 59.6, "LC-ωPBE-D3(BJ)": 59.0, "CCSD(T)": 66.4, "ωB97M-V in C-PCM": 58.3}, "energy_without_thermal_terms_by_ωB97M-V_kJ_per_mol": -4.7, "centre": "Si2", "centre's_charge": 0.61, "centre's_neighbours": [{"atoms": "Si2–Si4", "group": "SiH₃, which leaves", "length_ang": 2.349, "bond_order": 0.98, "charge": 0.38}, {"atoms": "Si2–O1", "group": "OH₂", "length_ang": 1.797, "bond_order": 0.54, "charge": -0.76, "hydrogen_bonds_accepted": 0, "angle_from_the_leaving_atom": 102}, {"atoms": "Si2–Si3", "group": "SiH₃", "length_ang": 2.343, "bond_order": 0.98, "charge": 0.41, "angle_from_the_leaving_atom": 117}, {"atoms": "Si2–O7", "group": "OH₂", "length_ang": 2.409, "bond_order": 0.17, "charge": -0.75, "hydrogen_bonds_accepted": 0, "angle_from_the_leaving_atom": 83}, {"atoms": "Si2–H10", "group": "H", "length_ang": 1.472, "bond_order": 0.94, "charge": -0.12, "angle_from_the_leaving_atom": 118}], "other_changing_bonds": [{"atoms": "O1–H25", "length_ang": 1.194, "bond_order": 0.43}, {"atoms": "O8–H25", "length_ang": 1.223, "bond_order": 0.4}]}, {"point": "intermediate 1", "what": "an adduct", "molecules": "Si₃H₁₁O₂⁺ + 3 H₂O", "free_energy_at_25_C_kJ_per_mol": {"ωB97M-V": 43.9, "PBE0-D3(BJ)": 48.4, "r²SCAN-D4": 52.2, "LC-ωPBE-D3(BJ)": 44.1, "ωB97M-V in C-PCM": 42.7}, "energy_without_thermal_terms_by_ωB97M-V_kJ_per_mol": -12.8, "centre": "Si2", "centre's_charge": 0.6, "centre's_neighbours": [{"atoms": "Si2–Si4", "group": "SiH₃, which leaves", "length_ang": 2.346, "bond_order": 0.98, "charge": 0.4}, {"atoms": "Si2–O1", "group": "OH₂", "length_ang": 2.216, "bond_order": 0.24, "charge": -0.73, "hydrogen_bonds_accepted": 0, "angle_from_the_leaving_atom": 86}, {"atoms": "Si2–Si3", "group": "SiH₃", "length_ang": 2.347, "bond_order": 0.98, "charge": 0.39, "angle_from_the_leaving_atom": 120}, {"atoms": "Si2–O8", "group": "OH₂", "length_ang": 1.851, "bond_order": 0.47, "charge": -0.72, "hydrogen_bonds_accepted": 0, "angle_from_the_leaving_atom": 97}, {"atoms": "Si2–H10", "group": "H", "length_ang": 1.475, "bond_order": 0.94, "charge": -0.12, "angle_from_the_leaving_atom": 119}], "imaginary_modes_counted_as_real_per_cm": ["116i"]}, {"point": "saddle 2", "what": "Between the two ends of its descents, Si2–Si4 breaks, H9 moves from O1 to Si4 and H23 moves from O7 to O6.", "unstable_mode_per_cm": "130i", "that_mode_mostly_changes": ["Si2–Si4"], "free_energy_at_25_C_kJ_per_mol": {"ωB97M-V": 153.3, "PBE0-D3(BJ)": 150.6, "r²SCAN-D4": 149.3, "LC-ωPBE-D3(BJ)": 167.8, "CCSD(T)": 167.3, "ωB97M-V in C-PCM": 171.2}, "energy_without_thermal_terms_by_ωB97M-V_kJ_per_mol": 85.2, "centre": "Si2", "centre's_charge": 1.08, "centre's_neighbours": [{"atoms": "Si2–Si4", "group": "SiH₃, which leaves", "length_ang": 3.091, "bond_order": 0.27, "charge": -0.19}, {"atoms": "Si2–O1", "group": "OH", "length_ang": 1.696, "bond_order": 0.67, "charge": -0.82, "hydrogen_bonds_accepted": 1, "angle_from_the_leaving_atom": 82}, {"atoms": "Si2–Si3", "group": "SiH₃", "length_ang": 2.328, "bond_order": 0.96, "charge": 0.35, "angle_from_the_leaving_atom": 78}, {"atoms": "Si2–O7", "group": "OH", "length_ang": 1.698, "bond_order": 0.67, "charge": -0.82, "hydrogen_bonds_accepted": 1, "angle_from_the_leaving_atom": 79}, {"atoms": "Si2–H10", "group": "H", "length_ang": 1.494, "bond_order": 0.82, "charge": -0.21, "angle_from_the_leaving_atom": 173}], "other_changing_bonds": [{"atoms": "O6–H23", "length_ang": 1.052, "bond_order": 0.6}, {"atoms": "O7–H23", "length_ang": 1.45, "bond_order": 0.22}]}, {"point": "the products' complex", "molecules": "Si₂H₆O₂ + SiH₄ + H₃O⁺ + 2 H₂O", "energy_without_thermal_terms_by_ωB97M-V_kJ_per_mol": -112.9, "centre": "Si2", "centre's_charge": 1.22, "centre's_neighbours": [{"atoms": "Si2–Si4", "group": "SiH₄, which leaves", "length_ang": 4.418, "bond_order": 0, "charge": 0.57}, {"atoms": "Si2–O1", "group": "OH", "length_ang": 1.645, "bond_order": 0.79, "charge": -0.91, "hydrogen_bonds_accepted": 0}, {"atoms": "Si2–Si3", "group": "SiH₃", "length_ang": 2.349, "bond_order": 0.94, "charge": 0.33}, {"atoms": "Si2–O7", "group": "OH", "length_ang": 1.673, "bond_order": 0.71, "charge": -0.87, "hydrogen_bonds_accepted": 1}, {"atoms": "Si2–H10", "group": "H", "length_ang": 1.481, "bond_order": 0.89, "charge": -0.18}]}], "barrier": {"range_over_the_methods_kJ_per_mol": 21.9, "that_range_as_percent_of_ωB97M-V's_barrier": 14, "by_ωB97M-V_it_runs": "from the separate reactants to saddle 2", "its_parts_by_ωB97M-V_kJ_per_mol": {"energy_in_a_vacuum": 225.8, "the_continuum": -140.7, "zero_point_energy": 9.5, "thermal_enthalpy": -6.6, "minus_T_times_entropy": 65.2}, "the_same_rise_by_the_structures'_B3LYP-D4_kJ_per_mol": 168.6}, "rates": [{"celsius": 25, "barrier_by_ωB97M-V_kJ_per_mol": 153.3, "log10_of_the_rate_per_second_with_1_mol_per_L_of_etchant": {"ωB97M-V": -14.1, "PBE0-D3(BJ)": -13.6, "r²SCAN-D4": -13.4, "LC-ωPBE-D3(BJ)": -16.6, "CCSD(T)": -16.5, "ωB97M-V in C-PCM": -17.2}, "log10_of_the_dilute_rate_constant_from_the_separate_reactants_by_ωB97M-V_L_per_mol_s": -14.1}, {"celsius": 80, "barrier_by_ωB97M-V_kJ_per_mol": 165.1, "log10_of_the_rate_per_second_with_1_mol_per_L_of_etchant": {"ωB97M-V": -11.6, "PBE0-D3(BJ)": -11.2, "r²SCAN-D4": -11.0, "LC-ωPBE-D3(BJ)": -13.7, "CCSD(T)": -13.6, "ωB97M-V in C-PCM": -14.2}}, {"celsius": 160, "barrier_by_ωB97M-V_kJ_per_mol": 182.3, "log10_of_the_rate_per_second_with_1_mol_per_L_of_etchant": {"ωB97M-V": -9.0, "PBE0-D3(BJ)": -8.7, "r²SCAN-D4": -8.6, "LC-ωPBE-D3(BJ)": -10.8, "CCSD(T)": -10.7, "ωB97M-V in C-PCM": -11.2}}], "another_path": {"mechanism": "direct: no adduct of the new group was found to lie on the path", "points": ["the reactants' complex", {"point": "saddle 3", "what": "Between the two ends of its descents, Si2–O7 forms, Si2–Si4 breaks, H9 moves from O1 to Si4, H23 moves from O7 to O6 and H25 moves from O8 to O1.", "unstable_mode_per_cm": "72i", "that_mode_mostly_changes": ["Si2–Si4", "Si4–H9"], "free_energy_at_25_C_kJ_per_mol": {"ωB97M-V": 154.2, "PBE0-D3(BJ)": 154.0, "r²SCAN-D4": 153.3, "LC-ωPBE-D3(BJ)": 169.2, "CCSD(T)": 168.8, "ωB97M-V in C-PCM": 178.0}, "energy_without_thermal_terms_by_ωB97M-V_kJ_per_mol": 85.5, "centre": "Si2", "centre's_charge": 1.16, "centre's_neighbours": [{"atoms": "Si2–Si4", "group": "SiH₃, which leaves", "length_ang": 3.44, "bond_order": 0.14, "charge": -0.26}, {"atoms": "Si2–O1", "group": "OH", "length_ang": 1.688, "bond_order": 0.65, "charge": -0.85, "hydrogen_bonds_accepted": 1, "angle_from_the_leaving_atom": 71}, {"atoms": "Si2–Si3", "group": "SiH₃", "length_ang": 2.34, "bond_order": 0.95, "charge": 0.34, "angle_from_the_leaving_atom": 75}, {"atoms": "Si2–O7", "group": "OH", "length_ang": 1.693, "bond_order": 0.69, "charge": -0.83, "hydrogen_bonds_accepted": 1, "angle_from_the_leaving_atom": 172}, {"atoms": "Si2–H10", "group": "H", "length_ang": 1.478, "bond_order": 0.89, "charge": -0.17, "angle_from_the_leaving_atom": 80}], "other_changing_bonds": [{"atoms": "O1–H25", "length_ang": 1.453, "bond_order": 0.23}, {"atoms": "Si4–H9", "length_ang": 2.41, "bond_order": 0.12}, {"atoms": "O6–H23", "length_ang": 1.041, "bond_order": 0.62}, {"atoms": "O7–H23", "length_ang": 1.488, "bond_order": 0.2}, {"atoms": "O8–H25", "length_ang": 1.054, "bond_order": 0.6}]}, "the products' complex"], "barrier_at_25_C_kJ_per_mol": {"ωB97M-V": 154.2, "PBE0-D3(BJ)": 154.0, "r²SCAN-D4": 153.3, "LC-ωPBE-D3(BJ)": 169.2, "CCSD(T)": 168.8, "ωB97M-V in C-PCM": 178.0}}, "net_reaction": {"about": "That bond's reaction with the neutral reagent, between separate molecules in the continuum with no explicit water, each at 1 mol/L but for water, which is pure. Against eight measured equilibria, ωB97M-V's net reactions are 28 kJ/mol (109%) too favourable for the four in which HF replaces a borate's OH, and 6 (47%) off on average for the rest.", "smiles": "O + O[SiH]([SiH3])[SiH3] >> O[SiH](O)[SiH3] + [SiH4]", "free_energy_at_25_C_kJ_per_mol": {"ωB97M-V": -110.0, "PBE0-D3(BJ)": -87.0, "r²SCAN-D4": -100.7, "LC-ωPBE-D3(BJ)": -95.6, "CCSD(T)": -104.3, "ωB97M-V in C-PCM": -114.3}, "energy_without_thermal_terms_by_ωB97M-V_kJ_per_mol": -95.2}, "other_saddles_or_held_points": {"about": "These are the structures' own B3LYP-D4 energies, with no thermal terms, above the reactants' complex. None is on the paths above.", "list": [{"between": ["the products' complex", "an intermediate with the bond broken and a new group on the centre"], "is_a_saddle": true, "energy_kJ_per_mol": 126.1, "changing_bonds_ang": ["O–H 1.42", "O–H 1.11", "Si–H 2.01", "O–H 1.07", "O–H 1.07", "O–H 1.42"]}]}, "starts_in_the_search": 8273, "doubts": ["Some of these results are doubtful; see the notes after them."], "series": ["Si(SiH₃)–SiH₃, with H or OH on the centre, in which what changes is the number of OH groups on the centre", "SiH(SiH₃)(OH)–SiH₃ with each etchant"], "structures_ang": {"the separate cluster": ["O -0.884 -1.201 -1.616", "Si -0.354 0.138 -0.758", "Si -1.498 0.364 1.288", "Si 1.972 0.069 -0.392", "H -0.777 -2.074 -1.207", "H -0.682 1.289 -1.640", "H -1.045 1.600 1.982", "H -2.969 0.446 1.080", "H -1.213 -0.800 2.169", "H 2.719 -0.046 -1.674", "H 2.406 1.311 0.303", "H 2.326 -1.096 0.463"], "the reactants' complex": ["O -0.957 1.048 -0.148", "Si -0.159 1.105 -1.630", "Si 1.687 2.526 -1.342", "Si 0.483 -1.069 -2.265", "O -1.446 -1.557 2.477", "O -2.857 -0.839 0.203", "O 0.194 0.349 2.075", "O 2.535 -0.564 1.501", "H -0.193 0.712 1.209", "H -1.080 1.665 -2.659", "H 2.599 1.977 -0.305", "H 1.252 3.886 -0.924", "H 2.426 2.629 -2.627", "H 1.088 -1.059 -3.623", "H 1.485 -1.603 -1.303", "H -0.692 -1.982 -2.269", "H -1.719 0.413 -0.073", "H -2.062 -1.393 1.723", "H -1.985 -1.475 3.280", "H -2.859 -1.501 -0.508", "H -3.782 -0.553 0.286", "H -0.433 -0.436 2.322", "H 1.119 -0.033 1.859", "H 2.831 -1.258 2.113", "H 2.526 -0.988 0.627"], "saddle 1": ["O -0.410 -0.180 -2.141", "Si 0.568 0.468 -0.781", "Si 2.138 1.856 -1.829", "Si 1.393 -1.493 0.215", "O -2.332 -1.022 1.253", "O -0.703 0.830 2.765", "O 1.429 1.509 1.214", "O -2.531 -1.081 -1.417", "H 0.012 -0.735 -2.819", "H -0.588 1.130 -0.155", "H 3.460 1.712 -1.167", "H 2.280 1.487 -3.263", "H 1.711 3.277 -1.745", "H 2.796 -1.295 0.662", "H 0.572 -1.882 1.392", "H 1.361 -2.611 -0.766", "H -3.208 -1.017 1.674", "H -3.263 -0.507 -1.703", "H -1.942 -1.874 1.511", "H -0.508 0.374 3.597", "H -1.257 0.199 2.255", "H 2.280 1.261 1.606", "H 0.734 1.286 1.887", "H -2.522 -1.060 -0.413", "H -1.471 -0.633 -1.831"], "intermediate 1": ["O -0.390 0.276 -2.480", "Si -0.710 -0.057 -0.313", "Si 0.699 1.808 -0.096", "Si 0.220 -2.183 -0.658", "O 1.989 -0.173 -3.611", "O -2.736 1.512 2.452", "O 0.737 -0.881 3.107", "O -1.174 -0.292 1.464", "H 0.494 0.110 -2.918", "H -2.108 0.175 -0.718", "H -0.010 3.044 -0.524", "H 1.909 1.644 -0.941", "H 1.126 1.977 1.318", "H -0.616 -2.945 -1.623", "H 0.312 -2.953 0.610", "H 1.584 -2.041 -1.229", "H 2.514 -0.728 -3.011", "H -1.063 -0.112 -3.062", "H 2.506 0.643 -3.705", "H -3.392 1.159 3.074", "H -1.785 0.405 1.888", "H 1.491 -0.283 2.977", "H 1.086 -1.767 2.918", "H -0.435 -0.521 2.125", "H -2.250 2.186 2.955"], "saddle 2": ["O -0.581 -0.464 -1.321", "Si 0.603 0.627 -0.788", "Si 2.295 1.230 -2.269", "Si 2.363 -1.913 -0.849", "O -2.933 0.313 1.976", "O -0.534 0.991 2.742", "O 1.024 0.487 0.850", "O -2.953 -0.446 -0.517", "H -0.215 -1.348 -1.513", "H -0.324 1.787 -0.618", "H 3.621 1.017 -1.634", "H 2.194 0.397 -3.495", "H 2.231 2.665 -2.692", "H 2.997 -1.850 0.537", "H 1.856 -3.344 -0.800", "H 3.614 -2.112 -1.678", "H -3.270 -0.389 2.561", "H -3.332 -1.342 -0.587", "H -3.554 1.056 2.083", "H -1.479 0.748 2.450", "H -0.516 1.947 2.937", "H 1.680 -0.200 1.067", "H 0.132 0.796 1.951", "H -1.958 -0.475 -0.859", "H -2.960 -0.177 0.465"], "the products' complex": ["O -1.316 0.183 1.576", "Si -1.684 -1.197 0.760", "Si -0.138 -2.913 1.188", "Si -1.017 2.868 -0.834", "O 2.440 -0.097 -0.560", "O 1.352 0.856 1.597", "O -1.620 -0.982 -0.898", "O 0.738 -0.783 -2.198", "H -0.371 0.464 1.613", "H -3.082 -1.505 1.139", "H 1.220 -2.494 0.754", "H -0.102 -3.207 2.645", "H -0.512 -4.154 0.460", "H -1.130 3.325 0.572", "H -2.207 2.060 -1.196", "H -0.942 4.052 -1.727", "H -2.281 -0.407 -1.319", "H 3.008 0.591 -0.951", "H 0.209 2.054 -0.998", "H 1.788 0.498 2.389", "H 2.015 0.295 0.278", "H -0.152 -0.840 -1.759", "H 1.465 1.820 1.655", "H 1.672 -0.370 -1.288", "H 0.646 -0.117 -2.898"], "saddle 3": ["O -0.465 -1.005 -1.312", "Si 0.754 -1.351 -0.196", "Si 1.863 0.546 0.610", "Si 2.150 0.112 -2.979", "O -1.968 1.545 1.418", "O -1.256 -0.487 2.849", "O -0.131 -1.945 1.118", "O -2.594 0.168 -0.702", "H 0.023 -0.568 -2.072", "H 1.596 -2.464 -0.682", "H 1.083 1.758 0.251", "H 1.965 0.492 2.098", "H 3.234 0.641 0.055", "H 2.015 0.000 -4.493", "H 3.477 -0.618 -2.833", "H 2.682 1.537 -2.919", "H -2.690 2.080 1.792", "H -2.886 0.734 -1.441", "H -1.237 2.166 1.248", "H -1.529 0.361 2.349", "H -0.612 -0.242 3.540", "H -0.600 -2.792 1.024", "H -0.782 -1.114 2.167", "H -2.388 0.766 0.094", "H -1.703 -0.319 -0.984"]}, "notes_on_the_results": {"doubts": ["For intermediate 1: a further imaginary mode of 116i cm⁻¹ remained, though it was pushed along that mode and relaxed again."]}, "run_times": ["search by a learned potential (OrbMol-v2) plus a model of solvation (25 atoms): 946 s on 32 vCPUs (Intel Xeon).", "convergence of saddles, with the descents to their ends, by B3LYP-D4 in C-PCM water, in PySCF, 9 runs (25 atoms): 518 to 1,358 s each on 8 vCPUs (AMD EPYC).", "relaxation of the lowest candidates by B3LYP-D4 in C-PCM water, in PySCF, 4 runs (25 atoms): 183 to 501 s each on 8 vCPUs (AMD EPYC).", "vibrations by B3LYP-D4 in C-PCM water, in PySCF, 6 runs (25 atoms): 548 to 862 s each on 16 vCPUs (AMD EPYC).", "search by a learned potential (OrbMol-v2) plus a model of solvation, 2 runs (12 to 13 atoms): 17 to 310 s each on 16 vCPUs (AMD EPYC).", "relaxation of the lowest candidates by B3LYP-D4 in C-PCM water, in PySCF, 5 runs (3 to 13 atoms): 15 to 125 s each on 4 vCPUs (AMD EPYC).", "vibrations by B3LYP-D4 in C-PCM water, in PySCF, 5 runs (3 to 13 atoms): 7 to 205 s each on 4 vCPUs (AMD EPYC, Intel Xeon).", "search by a learned potential (OrbMol-v2) plus a model of solvation, 3 runs (3 to 10 atoms): 10 to 215 s each on 4 vCPUs (AMD EPYC).", "def2-TZVPD single points in PySCF, in four functionals in SMD water, and in ωB97M-V also in C-PCM and a vacuum, 11 runs (3 to 25 atoms): 18 to 582 s each on 4 vCPUs (AMD EPYC)."]}